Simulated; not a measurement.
{"series": "added H, on Ge(110), with one H on each top Ge atom", "what_changes": "the coverage", "about": "These values are gathered from the members' own records, and the series may have further members that aren't given here. A pair of members is compared in the methods that have both. The methods disagree on it if two put it in opposite orders, each by more than any stated margin, and it's otherwise too close to tell if one is within that margin. Signs are counted likewise. A percentage is null where the mean size is within the margin. Agreement between methods doesn't show that they're right.", "quantities": [{"quantity": "the mean energy of 1/2 H₂(g) → H(surface), in eV", "methods_and_checks": ["r²SCAN+rVV10, on the lowest structures that a search on learned potentials and DFT's relaxations found. A mean or a change counts from the starting surface. RPBE, rev-vdW-DF2 and HSE06 are single points on the r²SCAN+rVV10 structures and lattice, and of those only rev-vdW-DF2 has dispersion. The cell keeps the untreated lattice, so a modified layer can be strained. Energies have no zero-point, thermal or spin–orbit terms, and none is a barrier. Against measurements, r²SCAN+rVV10 overbound atoms on metals by a mean 12% of their bonds (28% for halogens), where RPBE erred by 5%, and its shifts of levels were off by 38%. Both missed our marks. No binding energy was checked on a semiconductor."], "members": [{"member": "1.5 per nm², or 1/3 for each (1×1) cell of the unreconstructed face", "note": "Back bonds broken in the cell: 1. Added atoms that lie beneath a neighbour: 0. Atoms other than H, N, O, S and halogens that lie over 1.2 Å from the starting places that they best match: 1 Ge (up to 1.5 Å).", "r²SCAN+rVV10": 0.3, "RPBE": 0.36, "rev-vdW-DF2": 0.32, "HSE06": 0.3}, {"member": "2.9 per nm², or 2/3 for each (1×1) cell of the unreconstructed face", "note": "Back bonds broken in the cell: 3. Added atoms that lie beneath a neighbour: 0. Atoms other than H, N, O, S and halogens that lie over 1.2 Å from the starting places that they best match: 1 Ge (up to 4.0 Å; 1 lifted by over 1.5 Å, and at most 2.1). New bonds among the surface's own atoms: 1 Ge–Ge.", "r²SCAN+rVV10": 0.19, "RPBE": 0.26, "rev-vdW-DF2": 0.22, "HSE06": 0.19}, {"member": "4.4 per nm², or 1 for each (1×1) cell of the unreconstructed face", "note": "Back bonds broken in the cell: 5. Added atoms that lie beneath a neighbour: 0. Atoms other than H, N, O, S and halogens that lie over 1.2 Å from the starting places that they best match: 2 Ge (up to 4.9 Å; 2 lifted by over 1.5 Å, and at most 2.1). New bonds among the surface's own atoms: 2 Ge–Ge.", "r²SCAN+rVV10": 0.17, "RPBE": 0.22, "rev-vdW-DF2": 0.19, "HSE06": 0.16}, {"member": "5.9 per nm², or 4/3 for each (1×1) cell of the unreconstructed face", "note": "Back bonds broken in the cell: 6. Added atoms that lie beneath a neighbour: 0. Atoms other than H, N, O, S and halogens that lie over 1.2 Å from the starting places that they best match: 3 Ge (up to 4.7 Å; 3 lifted by over 1.5 Å, and at most 2.1). New bonds among the surface's own atoms: 2 Ge–Ge.", "r²SCAN+rVV10": 0.18, "RPBE": 0.22, "rev-vdW-DF2": 0.2, "HSE06": 0.17}, {"member": "8.8 per nm², or 2 for each (1×1) cell of the unreconstructed face", "note": "Back bonds broken in the cell: 11. Added atoms that lie beneath a neighbour: 1. Atoms other than H, N, O, S and halogens that lie over 1.2 Å from the starting places that they best match: 5 Ge (up to 7.3 Å; 5 lifted by over 1.5 Å, and at most 3.8). New bonds among the surface's own atoms: 5 Ge–Ge.", "r²SCAN+rVV10": 0.17, "RPBE": 0.19, "rev-vdW-DF2": 0.19, "HSE06": 0.15}], "agreement": {"margin": 0.03, "all methods": {"on_each_member's_sign": {"agree": 5, "disagree": 0}, "on_each_pair's_order": {"agree": 4, "disagree": 0, "too_close_to_tell": 6}}, "RPBE against r²SCAN+rVV10": {"on_each_member's_sign": {"agree": 5, "disagree": 0}, "on_each_pair's_order": {"agree": 4, "disagree": 0, "too_close_to_tell": 6}, "mean_difference": 0.048, "mean_absolute_difference_as_percent_of_the_mean_size": 23.8, "mean_absolute_difference_in_changes_between_members_as_percent_of_their_mean_size": 42.9}, "rev-vdW-DF2 against r²SCAN+rVV10": {"on_each_member's_sign": {"agree": 5, "disagree": 0}, "on_each_pair's_order": {"agree": 4, "disagree": 0, "too_close_to_tell": 6}, "mean_difference": 0.022, "mean_absolute_difference_as_percent_of_the_mean_size": 10.9, "mean_absolute_difference_in_changes_between_members_as_percent_of_their_mean_size": 7.1}, "HSE06 against r²SCAN+rVV10": {"on_each_member's_sign": {"agree": 5, "disagree": 0}, "on_each_pair's_order": {"agree": 4, "disagree": 0, "too_close_to_tell": 6}, "mean_difference": -0.008, "mean_absolute_difference_as_percent_of_the_mean_size": 4.0, "mean_absolute_difference_in_changes_between_members_as_percent_of_their_mean_size": 17.9}}}, {"quantity": "the rise of the vacuum level over the slab's inside, in eV", "methods_and_checks": ["r²SCAN+rVV10, on the lowest structures that a search on learned potentials and DFT's relaxations found. A mean or a change counts from the starting surface. RPBE, rev-vdW-DF2 and HSE06 are single points on the r²SCAN+rVV10 structures and lattice, and of those only rev-vdW-DF2 has dispersion. The cell keeps the untreated lattice, so a modified layer can be strained. Energies have no zero-point, thermal or spin–orbit terms, and none is a barrier. Against measurements, r²SCAN+rVV10 overbound atoms on metals by a mean 12% of their bonds (28% for halogens), where RPBE erred by 5%, and its shifts of levels were off by 38%. Both missed our marks. No binding energy was checked on a semiconductor. A rebuilt layer's shift of levels depends on the structure that its search ended in, which all the methods share. In 76 such layers a second search moved it by a mean 22% (0.24 eV) in r²SCAN+rVV10, and by up to 2 eV, with a change of sign. It moved 78 plain overlayers' shifts by a mean 4%, and seven of those by 0.05 to 0.5 eV."], "members": [{"member": "1.5 per nm², or 1/3 for each (1×1) cell of the unreconstructed face", "r²SCAN+rVV10": 0.04, "RPBE": 0.04, "rev-vdW-DF2": 0.04, "HSE06": 0.05}, {"member": "2.9 per nm², or 2/3 for each (1×1) cell of the unreconstructed face", "r²SCAN+rVV10": 0.02, "RPBE": 0.03, "rev-vdW-DF2": 0.02, "HSE06": 0.03}, {"member": "4.4 per nm², or 1 for each (1×1) cell of the unreconstructed face", "r²SCAN+rVV10": 0.02, "RPBE": 0.03, "rev-vdW-DF2": 0.03, "HSE06": 0.04}, {"member": "5.9 per nm², or 4/3 for each (1×1) cell of the unreconstructed face", "r²SCAN+rVV10": 0.03, "RPBE": 0.04, "rev-vdW-DF2": 0.03, "HSE06": 0.04}, {"member": "8.8 per nm², or 2 for each (1×1) cell of the unreconstructed face", "r²SCAN+rVV10": 0.03, "RPBE": 0.05, "rev-vdW-DF2": 0.03, "HSE06": 0.05}], "agreement": {"margin": 0.03, "all methods": {"on_each_member's_sign": {"agree": 1, "disagree": 0, "too_close_to_tell": 4}, "on_each_pair's_order": {"agree": 0, "disagree": 0, "too_close_to_tell": 10}}, "RPBE against r²SCAN+rVV10": {"on_each_member's_sign": {"agree": 1, "disagree": 0, "too_close_to_tell": 4}, "on_each_pair's_order": {"agree": 0, "disagree": 0, "too_close_to_tell": 10}, "mean_difference": 0.01, "mean_absolute_difference_as_percent_of_the_mean_size": null, "mean_absolute_difference_in_changes_between_members_as_percent_of_their_mean_size": null}, "rev-vdW-DF2 against r²SCAN+rVV10": {"on_each_member's_sign": {"agree": 1, "disagree": 0, "too_close_to_tell": 4}, "on_each_pair's_order": {"agree": 0, "disagree": 0, "too_close_to_tell": 10}, "mean_difference": 0.002, "mean_absolute_difference_as_percent_of_the_mean_size": null, "mean_absolute_difference_in_changes_between_members_as_percent_of_their_mean_size": null}, "HSE06 against r²SCAN+rVV10": {"on_each_member's_sign": {"agree": 1, "disagree": 0, "too_close_to_tell": 4}, "on_each_pair's_order": {"agree": 0, "disagree": 0, "too_close_to_tell": 10}, "mean_difference": 0.014, "mean_absolute_difference_as_percent_of_the_mean_size": null, "mean_absolute_difference_in_changes_between_members_as_percent_of_their_mean_size": null}}}, {"quantity": "the energy to take off GeH₂(g), in eV", "methods_and_checks": ["r²SCAN+rVV10. Each value is one local removal from the lowest structure that a search found, with ligands from within 5 Å. What stays behind was only relaxed, so a value is an upper bound, and can jump by several eV between members with the atom that was within reach and how well its hole heals. All the methods share those structures, so their agreement doesn't make such a jump a trend in etching. None has been checked against a measurement. RPBE, rev-vdW-DF2 and HSE06 are single points on the r²SCAN+rVV10 structures and lattice, and of those only rev-vdW-DF2 has dispersion. The cell keeps the untreated lattice, so a modified layer can be strained. Energies have no zero-point, thermal or spin–orbit terms, and none is a barrier."], "members": [{"member": "1.5 per nm², or 1/3 for each (1×1) cell of the unreconstructed face", "note": "Bonds cut: 2 Ge–Ge. It had 2 of its 2 ligands already. With the rest in its lowest known form it would be 3.10 eV in r²SCAN+rVV10. Its own record lists a doubt.", "r²SCAN+rVV10": 4.15, "RPBE": 2.9, "rev-vdW-DF2": 3.39, "HSE06": 3.89}, {"member": "2.9 per nm², or 2/3 for each (1×1) cell of the unreconstructed face", "note": "Bonds cut: 1 Ge–Ge and 1 Ge–H. It had 2 of its 2 ligands already.", "r²SCAN+rVV10": 2.42, "RPBE": 1.79, "rev-vdW-DF2": 2.16, "HSE06": 2.12}, {"member": "4.4 per nm², or 1 for each (1×1) cell of the unreconstructed face", "note": "Bonds cut: 1 Ge–Ge and 1 Ge–H. It had 2 of its 2 ligands already.", "r²SCAN+rVV10": 2.39, "RPBE": 1.72, "rev-vdW-DF2": 2.13, "HSE06": 2.09}, {"member": "5.9 per nm², or 4/3 for each (1×1) cell of the unreconstructed face", "note": "Bonds cut: 1 Ge–Ge and 1 Ge–H. It had 2 of its 2 ligands already.", "r²SCAN+rVV10": 2.25, "RPBE": 1.56, "rev-vdW-DF2": 1.98, "HSE06": 1.94}, {"member": "8.8 per nm², or 2 for each (1×1) cell of the unreconstructed face", "note": "Bonds cut: 1 Ge–Ge and 1 Ge–H. It had 2 of its 2 ligands already.", "r²SCAN+rVV10": 2.32, "RPBE": 1.71, "rev-vdW-DF2": 2.03, "HSE06": 2.07}], "agreement": {"margin": 0.03, "all methods": {"on_each_member's_sign": {"agree": 5, "disagree": 0}, "on_each_pair's_order": {"agree": 8, "disagree": 0, "too_close_to_tell": 2}}, "RPBE against r²SCAN+rVV10": {"on_each_member's_sign": {"agree": 5, "disagree": 0}, "on_each_pair's_order": {"agree": 8, "disagree": 0, "too_close_to_tell": 2}, "mean_difference": -0.77, "mean_absolute_difference_as_percent_of_the_mean_size": 28.5, "mean_absolute_difference_in_changes_between_members_as_percent_of_their_mean_size": 34.4}, "rev-vdW-DF2 against r²SCAN+rVV10": {"on_each_member's_sign": {"agree": 5, "disagree": 0}, "on_each_pair's_order": {"agree": 9, "disagree": 0, "too_close_to_tell": 1}, "mean_difference": -0.368, "mean_absolute_difference_as_percent_of_the_mean_size": 13.6, "mean_absolute_difference_in_changes_between_members_as_percent_of_their_mean_size": 26.4}, "HSE06 against r²SCAN+rVV10": {"on_each_member's_sign": {"agree": 5, "disagree": 0}, "on_each_pair's_order": {"agree": 8, "disagree": 0, "too_close_to_tell": 2}, "mean_difference": -0.284, "mean_absolute_difference_as_percent_of_the_mean_size": 10.5, "mean_absolute_difference_in_changes_between_members_as_percent_of_their_mean_size": 4.1}}}, {"quantity": "the energy to take off GeH₄(g), in eV", "methods_and_checks": ["r²SCAN+rVV10. Each value is one local removal from the lowest structure that a search found, with ligands from within 5 Å. What stays behind was only relaxed, so a value is an upper bound, and can jump by several eV between members with the atom that was within reach and how well its hole heals. All the methods share those structures, so their agreement doesn't make such a jump a trend in etching. None has been checked against a measurement. RPBE, rev-vdW-DF2 and HSE06 are single points on the r²SCAN+rVV10 structures and lattice, and of those only rev-vdW-DF2 has dispersion. The cell keeps the untreated lattice, so a modified layer can be strained. Energies have no zero-point, thermal or spin–orbit terms, and none is a barrier."], "members": [{"member": "1.5 per nm², or 1/3 for each (1×1) cell of the unreconstructed face", "note": "Bonds cut: 3 Ge–Ge and 3 Ge–H. It had 1 of its 4 ligands, and took 3 from other atoms. Its own record lists a doubt.", "r²SCAN+rVV10": 2.24, "RPBE": 0.93, "rev-vdW-DF2": 1.54, "HSE06": 2.0}, {"member": "2.9 per nm², or 2/3 for each (1×1) cell of the unreconstructed face", "note": "Bonds cut: 2 Ge–H and 2 Ge–Ge. It had 2 of its 4 ligands, and took 2 from other atoms. With the rest in its lowest known form it would be 0.97 eV in r²SCAN+rVV10.", "r²SCAN+rVV10": 1.96, "RPBE": 0.65, "rev-vdW-DF2": 1.4, "HSE06": 1.61}, {"member": "4.4 per nm², or 1 for each (1×1) cell of the unreconstructed face", "note": "Bonds cut: 1 Ge–Ge and 1 Ge–H. It had 3 of its 4 ligands, and took 1 from other atoms. With the rest in its lowest known form it would be 0.21 eV in r²SCAN+rVV10.", "r²SCAN+rVV10": 2.02, "RPBE": 1.06, "rev-vdW-DF2": 1.53, "HSE06": 1.83}, {"member": "5.9 per nm², or 4/3 for each (1×1) cell of the unreconstructed face", "note": "Bonds cut: 1 Ge–Ge and 1 Ge–H. It had 3 of its 4 ligands, and took 1 from other atoms. With the rest in its lowest known form it would be -0.02 eV in r²SCAN+rVV10.", "r²SCAN+rVV10": 0.75, "RPBE": -0.02, "rev-vdW-DF2": 0.52, "HSE06": 0.47}, {"member": "8.8 per nm², or 2 for each (1×1) cell of the unreconstructed face", "note": "Bonds cut: 2 Ge–Ge and 2 Ge–H. It had 2 of its 4 ligands, and took 2 from other atoms. With the rest in its lowest known form it would be 0.69 eV in r²SCAN+rVV10.", "r²SCAN+rVV10": 1.29, "RPBE": 0.73, "rev-vdW-DF2": 1.13, "HSE06": 1.06}], "agreement": {"margin": 0.03, "all methods": {"on_each_member's_sign": {"agree": 4, "disagree": 0, "too_close_to_tell": 1}, "on_each_pair's_order": {"agree": 8, "disagree": 2}}, "RPBE against r²SCAN+rVV10": {"on_each_member's_sign": {"agree": 4, "disagree": 0, "too_close_to_tell": 1}, "on_each_pair's_order": {"agree": 8, "disagree": 2}, "mean_difference": -0.982, "mean_absolute_difference_as_percent_of_the_mean_size": 59.4, "mean_absolute_difference_in_changes_between_members_as_percent_of_their_mean_size": 55.0}, "rev-vdW-DF2 against r²SCAN+rVV10": {"on_each_member's_sign": {"agree": 5, "disagree": 0}, "on_each_pair's_order": {"agree": 9, "disagree": 0, "too_close_to_tell": 1}, "mean_difference": -0.428, "mean_absolute_difference_as_percent_of_the_mean_size": 25.9, "mean_absolute_difference_in_changes_between_members_as_percent_of_their_mean_size": 38.0}, "HSE06 against r²SCAN+rVV10": {"on_each_member's_sign": {"agree": 5, "disagree": 0}, "on_each_pair's_order": {"agree": 10, "disagree": 0}, "mean_difference": -0.258, "mean_absolute_difference_as_percent_of_the_mean_size": 15.6, "mean_absolute_difference_in_changes_between_members_as_percent_of_their_mean_size": 10.0}}}, {"quantity": "the energy to take off GeH₃(g), in eV", "methods_and_checks": ["r²SCAN+rVV10. Each value is one local removal from the lowest structure that a search found, with ligands from within 5 Å. What stays behind was only relaxed, so a value is an upper bound, and can jump by several eV between members with the atom that was within reach and how well its hole heals. All the methods share those structures, so their agreement doesn't make such a jump a trend in etching. None has been checked against a measurement. RPBE, rev-vdW-DF2 and HSE06 are single points on the r²SCAN+rVV10 structures and lattice, and of those only rev-vdW-DF2 has dispersion. The cell keeps the untreated lattice, so a modified layer can be strained. Energies have no zero-point, thermal or spin–orbit terms, and none is a barrier."], "members": [{"member": "2.9 per nm², or 2/3 for each (1×1) cell of the unreconstructed face", "note": "Bonds cut: 1 Ge–Ge. It had 3 of its 3 ligands already.", "r²SCAN+rVV10": 2.71, "RPBE": 2.15, "rev-vdW-DF2": 2.62, "HSE06": 2.55}, {"member": "4.4 per nm², or 1 for each (1×1) cell of the unreconstructed face", "note": "Bonds cut: 1 Ge–Ge. It had 3 of its 3 ligands already.", "r²SCAN+rVV10": 2.67, "RPBE": 2.08, "rev-vdW-DF2": 2.59, "HSE06": 2.51}, {"member": "5.9 per nm², or 4/3 for each (1×1) cell of the unreconstructed face", "note": "Bonds cut: 1 Ge–Ge. It had 3 of its 3 ligands already.", "r²SCAN+rVV10": 2.67, "RPBE": 2.12, "rev-vdW-DF2": 2.63, "HSE06": 2.51}, {"member": "8.8 per nm², or 2 for each (1×1) cell of the unreconstructed face", "note": "Bonds cut: 1 Ge–Ge. It had 3 of its 3 ligands already.", "r²SCAN+rVV10": 2.74, "RPBE": 1.96, "rev-vdW-DF2": 2.65, "HSE06": 2.46}], "agreement": {"margin": 0.03, "all methods": {"on_each_member's_sign": {"agree": 4, "disagree": 0}, "on_each_pair's_order": {"agree": 0, "disagree": 2, "too_close_to_tell": 4}}, "RPBE against r²SCAN+rVV10": {"on_each_member's_sign": {"agree": 4, "disagree": 0}, "on_each_pair's_order": {"agree": 1, "disagree": 2, "too_close_to_tell": 3}, "mean_difference": -0.62, "mean_absolute_difference_as_percent_of_the_mean_size": 23.0, "mean_absolute_difference_in_changes_between_members_as_percent_of_their_mean_size": 288.0}, "rev-vdW-DF2 against r²SCAN+rVV10": {"on_each_member's_sign": {"agree": 4, "disagree": 0}, "on_each_pair's_order": {"agree": 1, "disagree": 0, "too_close_to_tell": 5}, "mean_difference": -0.075, "mean_absolute_difference_as_percent_of_the_mean_size": 2.8, "mean_absolute_difference_in_changes_between_members_as_percent_of_their_mean_size": 64.0}, "HSE06 against r²SCAN+rVV10": {"on_each_member's_sign": {"agree": 4, "disagree": 0}, "on_each_pair's_order": {"agree": 2, "disagree": 2, "too_close_to_tell": 2}, "mean_difference": -0.19, "mean_absolute_difference_as_percent_of_the_mean_size": 7.0, "mean_absolute_difference_in_changes_between_members_as_percent_of_their_mean_size": 144.0}}}]}